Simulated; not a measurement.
{"material": "amorphous Ta₀.₆Ti₀.₄O₂.₃ on GaAs", "family": "amorphous insulators on silicon, germanium and other cubic channels", "design": {"channel": "GaAs", "host": "Ta", "guest": "Ti", "share": 0.4, "nitrogen": 0}, "what": "one periodic stack of amorphous Ta₀.₆Ti₀.₄O₂.₃ and GaAs(001), with two interfaces", "formula": "Ga48Ta24Ti16As40O104", "method": "A stack is periodic, with two abrupt interfaces on GaAs(001), and has no native oxide, interlayer, hydrogen or fixed charge. Both of the channel's faces end in Ga. The insulator has just enough extra anions to take the electrons of the faces' cut bonds. The insulator was melted and quenched between the faces by the learned potential PET-MAD, with every mass set to 25 u, under restraints that keep the channel whole, its back bonds free of anions, the anions apart and the film unpolarised. Then r²SCAN relaxed it for up to about eight steps at one k-point, with the channel's inner planes held, and lined up the two sides by the potentials at their atoms. The insulator's edges are medians over 6 cells of the glass alone, which PET-MAD quenched and r²SCAN relaxed. They are from PBE0 with 1/ε∞ of exact exchange, in one snapshot of PET-MAD's zero-point and 300 K vibrations. The channel's edges are HSE06's at r²SCAN's lattice, with the valence edge raised as spin–orbit coupling raises r²SCAN's. The code is our DFT code, but for the channel's lattice and spin–orbit shift and the glass's ε∞, which are VASP's.", "check_against_measurements": {"summary": "This method failed its check, against internal photoemission from one group on 12 channels and photoemission from seven groups on silicon. Between channels, a change in the insulator's conduction edge over the channel's valence edge was 0.68 eV off (root mean square), where 0.5 was allowed and predicting no change gives 0.70. A change of insulator was 0.69 eV off for electrons, against 0.64, and 0.87 for holes, against 0.92. Without silica, both were about twice as far off as predicting no change. Against internal photoemission, the conduction edges of insulators other than silica lay 0.5 eV too low on silicon, on average, and 0.5 eV too high on germanium. Barriers for holes were 0.7 eV too high on average, and Al₂O₃'s and HfO₂'s on silicon 0.9 to 2.3 eV too high. Nine of the alloy channels weren't compared, SiGe among them. The channel's gap, which the barrier for electrons subtracts, is unchecked, as are the density, the permittivity and the bonds.", "properties": {}}, "caveats": ["The potential feels no long-range field, and it sets where the ions near the interface end up, and so the interface's dipole. Melting eight pairs again in r²SCAN moved their mean barriers by up to 0.7 eV, and the standard errors leave that out.", "A stack has a gap if r²SCAN gives it over 0.3 eV at its one k-point. The others are averaged in, and the mean is unsound if they are the majority.", "By our own rule, a cell is partly crystallised if its cations' strongest Bragg peak is over half a perfect crystal's. Glassy ones have 0.15 to 0.4 of it, and some lie between.", "The hybrid's gaps of these glasses can miss those of real films by about 2 eV either way. Silica's is 9.9 eV against a measured 8.9 (Afanas'ev and Stesmans, 2000)."], "this_stack": {"electron_barrier_ev": 1.067, "hole_barrier_ev": 3.003, "r2scan_gap_at_one_k_point_ev": 1.652}, "mean_of_all_stacks": {"electron_barrier_ev": 0.857, "hole_barrier_ev": 3.214, "percent_with_a_gap": 100.0}, "partly_crystallised": false, "strongest_bragg_peak_of_the_cations": 0.367, "mean_atom_of_the_channel_faces": {"bonds_to_insulator_anions": 2.0, "bonds_to_insulator_cations": 0.0, "bonds_along_the_face": 0.0, "share_with_under_four_bonds": 0.062}, "largest_force_left_ev_angstrom": 0.062, "quench_ps": 13.8, "structure_from_learned_potential": {"lattice_angstrom": [[11.336, 0.0, 0.0], [0.0, 11.336, 0.0], [0.0, 0.0, 32.298]], "sites_fractional": [["Ga", 0.0156, 0.0323, 0.4399], ["Ga", 0.2389, 0.2235, 0.4363], ["Ga", 0.9652, 0.4658, 0.4248], ["Ga", 0.2714, 0.795, 0.4509], ["Ga", 0.4843, 0.9875, 0.4372], ["Ga", 0.7525, 0.2707, 0.4399], ["Ga", 0.5128, 0.5464, 0.4378], ["Ga", 0.7349, 0.7253, 0.4362], ["As", 0.1303, 0.3701, 0.3944], ["As", 0.3719, 0.1175, 0.3915], ["As", 0.1231, 0.8792, 0.4007], ["As", 0.3638, 0.6452, 0.3978], ["As", 0.6107, 0.3794, 0.3974], ["As", 0.8683, 0.1311, 0.3969], ["As", 0.6287, 0.8748, 0.3962], ["As", 0.8732, 0.6255, 0.3904], ["Ga", 0.9976, 0.2488, 0.3507], ["Ga", 0.2447, 0.9944, 0.3509], ["Ga", 0.0055, 0.7545, 0.3518], ["Ga", 0.2541, 0.507, 0.3525], ["Ga", 0.4982, 0.2491, 0.3515], ["Ga", 0.7499, 0.9997, 0.352], ["Ga", 0.4991, 0.7525, 0.3521], ["Ga", 0.7423, 0.4934, 0.3506], ["As", 0.125, 0.125, 0.3071], ["As", 0.375, 0.375, 0.3071], ["As", 0.125, 0.625, 0.3071], ["As", 0.375, 0.875, 0.3071], ["As", 0.625, 0.125, 0.3071], ["As", 0.875, 0.375, 0.3071], ["As", 0.625, 0.625, 0.3071], ["As", 0.875, 0.875, 0.3071], ["Ga", 0.0, 0.0, 0.2632], ["Ga", 0.25, 0.25, 0.2632], ["Ga", 0.0, 0.5, 0.2632], ["Ga", 0.25, 0.75, 0.2632], ["Ga", 0.5, 0.0, 0.2632], ["Ga", 0.75, 0.25, 0.2632], ["Ga", 0.5, 0.5, 0.2632], ["Ga", 0.75, 0.75, 0.2632], ["As", 0.125, 0.375, 0.2194], ["As", 0.375, 0.125, 0.2194], ["As", 0.125, 0.875, 0.2194], ["As", 0.375, 0.625, 0.2194], ["As", 0.625, 0.375, 0.2194], ["As", 0.875, 0.125, 0.2194], ["As", 0.625, 0.875, 0.2194], ["As", 0.875, 0.625, 0.2194], ["Ga", 0.0, 0.25, 0.1755], ["Ga", 0.25, 0.0, 0.1755], ["Ga", 0.0, 0.75, 0.1755], ["Ga", 0.25, 0.5, 0.1755], ["Ga", 0.5, 0.25, 0.1755], ["Ga", 0.75, 0.0, 0.1755], ["Ga", 0.5, 0.75, 0.1755], ["Ga", 0.75, 0.5, 0.1755], ["As", 0.125, 0.125, 0.1316], ["As", 0.375, 0.375, 0.1316], ["As", 0.125, 0.625, 0.1316], ["As", 0.375, 0.875, 0.1316], ["As", 0.625, 0.125, 0.1316], ["As", 0.875, 0.375, 0.1316], ["As", 0.625, 0.625, 0.1316], ["As", 0.875, 0.875, 0.1316], ["Ga", 0.002, 0.995, 0.0871], ["Ga", 0.2534, 0.2504, 0.0887], ["Ga", 0.9896, 0.5081, 0.0877], ["Ga", 0.2494, 0.7513, 0.0863], ["Ga", 0.494, 0.0043, 0.0885], ["Ga", 0.7504, 0.2554, 0.0865], ["Ga", 0.5009, 0.4939, 0.0858], ["Ga", 0.747, 0.7548, 0.0886], ["As", 0.1152, 0.3705, 0.0497], ["As", 0.3859, 0.1381, 0.0438], ["As", 0.1289, 0.879, 0.0406], ["As", 0.362, 0.6116, 0.0422], ["As", 0.6324, 0.3795, 0.04], ["As", 0.8788, 0.1241, 0.0435], ["As", 0.6133, 0.874, 0.0453], ["As", 0.8685, 0.6401, 0.0429], ["Ga", 0.023, 0.233, 0.0013], ["Ga", 0.2449, 0.0313, 0.0022], ["Ga", 0.0138, 0.7387, 0.9966], ["Ga", 0.2021, 0.5054, 0.001], ["Ga", 0.521, 0.2458, 0.9919], ["Ga", 0.7269, 0.0179, 0.0066], ["Ga", 0.5081, 0.723, 0.0043], ["Ga", 0.7325, 0.5343, 0.9952], ["Ta", 0.6488, 0.0578, 0.9169], ["O", 0.913, 0.1768, 0.6431], ["O", 0.0012, 0.729, 0.5496], ["O", 0.5683, 0.0925, 0.4702], ["O", 0.9561, 0.0219, 0.4937], ["O", 0.8423, 0.519, 0.9533], ["O", 0.8293, 0.4209, 0.6617], ["O", 0.389, 0.8917, 0.4654], ["Ta", 0.8448, 0.6829, 0.5337], ["O", 0.1629, 0.1632, 0.9783], ["O", 0.5806, 0.3654, 0.8505], ["Ti", 0.2138, 0.3485, 0.5858], ["O", 0.1807, 0.0628, 0.6414], ["Ta", 0.3551, 0.0143, 0.8149], ["O", 0.6094, 0.6241, 0.9741], ["O", 0.4154, 0.1559, 0.7809], ["O", 0.9798, 0.8268, 0.9498], ["Ta", 0.0625, 0.9249, 0.7391], ["Ta", 0.0717, 0.0807, 0.8415], ["Ta", 0.0538, 0.116, 0.5265], ["O", 0.8607, 0.9252, 0.6359], ["O", 0.5556, 0.3651, 0.9508], ["O", 0.9796, 0.0848, 0.5762], ["O", 0.5094, 0.3176, 0.5328], ["Ta", 0.2311, 0.2627, 0.9298], ["Ti", 0.4703, 0.8112, 0.7033], ["O", 0.7377, 0.8179, 0.8054], ["O", 0.6367, 0.0983, 0.5683], ["O", 0.4197, 0.097, 0.5361], ["O", 0.8311, 0.7457, 0.4823], ["O", 0.2588, 0.5687, 0.659], ["Ti", 0.6074, 0.6191, 0.6022], ["Ti", 0.886, 0.4815, 0.7953], ["Ta", 0.0106, 0.0171, 0.6319], ["O", 0.9416, 0.0878, 0.9284], ["O", 0.3626, 0.996, 0.8719], ["O", 0.2181, 0.1198, 0.8193], ["O", 0.2497, 0.3162, 0.7565], ["O", 0.0526, 0.9461, 0.876], ["O", 0.4314, 0.5271, 0.4861], ["O", 0.5475, 0.7899, 0.5948], ["O", 0.1999, 0.7652, 0.5015], ["O", 0.0739, 0.887, 0.6042], ["Ta", 0.1491, 0.815, 0.5538], ["Ti", 0.9827, 0.4836, 0.9345], ["O", 0.4821, 0.518, 0.8891], ["Ta", 0.0748, 0.7513, 0.8768], ["Ti", 0.1392, 0.4272, 0.7528], ["Ta", 0.7508, 0.8516, 0.7499], ["O", 0.7648, 0.9523, 0.956], ["O", 0.0064, 0.9995, 0.6915], ["O", 0.7257, 0.2526, 0.4982], ["O", 0.7867, 0.3617, 0.8079], ["Ta", 0.3887, 0.7619, 0.6115], ["O", 0.468, 0.9867, 0.7127], ["Ta", 0.4174, 0.4962, 0.6486], ["Ti", 0.7673, 0.7101, 0.8479], ["O", 0.4058, 0.0844, 0.6202], ["Ta", 0.4128, 0.302, 0.7416], ["O", 0.6575, 0.1494, 0.8059], ["O", 0.9002, 0.7954, 0.873], ["O", 0.4294, 0.6016, 0.5929], ["O", 0.6331, 0.1282, 0.9749], ["O", 0.3209, 0.8832, 0.5759], ["O", 0.2161, 0.6984, 0.5931], ["O", 0.6224, 0.9656, 0.6413], ["Ta", 0.2557, 0.7114, 0.7808], ["Ti", 0.381, 0.3996, 0.5098], ["O", 0.6305, 0.7847, 0.7181], ["O", 0.099, 0.4431, 0.6082], ["O", 0.3497, 0.1938, 0.6959], ["O", 0.1698, 0.9865, 0.5375], ["O", 0.3327, 0.3014, 0.4716], ["Ti", 0.9285, 0.516, 0.692], ["O", 0.3262, 0.3267, 0.8839], ["Ta", 0.8014, 0.2864, 0.6303], ["O", 0.2217, 0.7946, 0.9014], ["O", 0.4369, 0.7519, 0.954], ["O", 0.1384, 0.7803, 0.7422], ["Ti", 0.1312, 0.5891, 0.6288], ["O", 0.5806, 0.4834, 0.6321], ["Ta", 0.5785, 0.1732, 0.52], ["O", 0.4632, 0.7582, 0.8798], ["O", 0.866, 0.5461, 0.743], ["O", 0.1289, 0.1366, 0.4649], ["Ti", 0.3084, 0.057, 0.5698], ["Ti", 0.9332, 0.2451, 0.8999], ["Ta", 0.8949, 0.9367, 0.9156], ["O", 0.9075, 0.8342, 0.7365], ["O", 0.2523, 0.4332, 0.5427], ["O", 0.0775, 0.5931, 0.9812], ["O", 0.5514, 0.1734, 0.8893], ["O", 0.3713, 0.6253, 0.8153], ["O", 0.6315, 0.6079, 0.8187], ["O", 0.1209, 0.1939, 0.8921], ["Ti", 0.8627, 0.3622, 0.5206], ["Ti", 0.7081, 0.2617, 0.8402], ["O", 0.2025, 0.1932, 0.5638], ["O", 0.4648, 0.68, 0.6634], ["O", 0.5073, 0.9616, 0.7963], ["O", 0.3568, 0.8685, 0.6589], ["O", 0.3427, 0.371, 0.6191], ["O", 0.7696, 0.2283, 0.894], ["Ta", 0.4992, 0.524, 0.8261], ["O", 0.7219, 0.6999, 0.6365], ["O", 0.3839, 0.7538, 0.7431], ["O", 0.9775, 0.314, 0.955], ["O", 0.2728, 0.8808, 0.8016], ["O", 0.0462, 0.6102, 0.9015], ["O", 0.8698, 0.3789, 0.4582], ["O", 0.1974, 0.4108, 0.9516], ["O", 0.2148, 0.9993, 0.7237], ["O", 0.4693, 0.4154, 0.7824], ["O", 0.8934, 0.5185, 0.5249], ["O", 0.2133, 0.5657, 0.7565], ["Ta", 0.3693, 0.8712, 0.9141], ["O", 0.7591, 0.9861, 0.8807], ["O", 0.4278, 0.4255, 0.7004], ["O", 0.6523, 0.2215, 0.6424], ["O", 0.5353, 0.9496, 0.9221], ["O", 0.7035, 0.6051, 0.5589], ["O", 0.643, 0.6141, 0.4571], ["O", 0.0027, 0.6277, 0.6596], ["O", 0.8694, 0.5989, 0.8322], ["Ta", 0.7286, 0.8512, 0.6156], ["O", 0.9962, 0.2787, 0.5234], ["Ti", 0.5695, 0.0984, 0.6201], ["O", 0.564, 0.2255, 0.729], ["O", 0.1294, 0.7103, 0.8252], ["Ta", 0.4866, 0.3276, 0.9008], ["Ta", 0.5705, 0.0841, 0.76], ["O", 0.0492, 0.4227, 0.7053], ["O", 0.8061, 0.3268, 0.5747], ["O", 0.6872, 0.69, 0.8959], ["O", 0.3871, 0.2244, 0.949], ["O", 0.7167, 0.0086, 0.7413], ["O", 0.0338, 0.4222, 0.7946], ["O", 0.7801, 0.8246, 0.5619], ["Ta", 0.3135, 0.0431, 0.6797], ["O", 0.9428, 0.1797, 0.8436], ["Ti", 0.5388, 0.6619, 0.9144], ["O", 0.9546, 0.3997, 0.8866], ["O", 0.0298, 0.0006, 0.7899], ["O", 0.308, 0.9596, 0.9577]]}, "structure_after_r2scan": {"lattice_angstrom": [[11.336, 0.0, 0.0], [0.0, 11.336, 0.0], [0.0, 0.0, 32.298]], "sites_fractional": [["Ga", 0.0227, 0.0327, 0.4392], ["Ga", 0.2445, 0.2265, 0.4345], ["Ga", 0.9717, 0.4709, 0.4255], ["Ga", 0.2774, 0.7922, 0.4498], ["Ga", 0.4883, 0.9871, 0.4361], ["Ga", 0.7617, 0.27, 0.4388], ["Ga", 0.5207, 0.5452, 0.4372], ["Ga", 0.7419, 0.7257, 0.4351], ["As", 0.1335, 0.3725, 0.394], ["As", 0.3762, 0.1177, 0.3909], ["As", 0.1267, 0.8783, 0.4005], ["As", 0.3682, 0.643, 0.3979], ["As", 0.6155, 0.3779, 0.3979], ["As", 0.8738, 0.1297, 0.3964], ["As", 0.6326, 0.8749, 0.3961], ["As", 0.8773, 0.6257, 0.3893], ["Ga", 0.9996, 0.2505, 0.3505], ["Ga", 0.2462, 0.9951, 0.3508], ["Ga", 0.0082, 0.7563, 0.3513], ["Ga", 0.2563, 0.5083, 0.3521], ["Ga", 0.5006, 0.2505, 0.3512], ["Ga", 0.7514, 0.0006, 0.3516], ["Ga", 0.501, 0.7533, 0.3521], ["Ga", 0.7439, 0.4934, 0.3506], ["As", 0.125, 0.125, 0.3071], ["As", 0.375, 0.375, 0.3071], ["As", 0.125, 0.625, 0.3071], ["As", 0.375, 0.875, 0.3071], ["As", 0.625, 0.125, 0.3071], ["As", 0.875, 0.375, 0.3071], ["As", 0.625, 0.625, 0.3071], ["As", 0.875, 0.875, 0.3071], ["Ga", 0.0, 0.0, 0.2632], ["Ga", 0.25, 0.25, 0.2632], ["Ga", 0.0, 0.5, 0.2632], ["Ga", 0.25, 0.75, 0.2632], ["Ga", 0.5, 0.0, 0.2632], ["Ga", 0.75, 0.25, 0.2632], ["Ga", 0.5, 0.5, 0.2632], ["Ga", 0.75, 0.75, 0.2632], ["As", 0.125, 0.375, 0.2194], ["As", 0.375, 0.125, 0.2194], ["As", 0.125, 0.875, 0.2194], ["As", 0.375, 0.625, 0.2194], ["As", 0.625, 0.375, 0.2194], ["As", 0.875, 0.125, 0.2194], ["As", 0.625, 0.875, 0.2194], ["As", 0.875, 0.625, 0.2194], ["Ga", 0.0, 0.25, 0.1755], ["Ga", 0.25, 0.0, 0.1755], ["Ga", 0.0, 0.75, 0.1755], ["Ga", 0.25, 0.5, 0.1755], ["Ga", 0.5, 0.25, 0.1755], ["Ga", 0.75, 0.0, 0.1755], ["Ga", 0.5, 0.75, 0.1755], ["Ga", 0.75, 0.5, 0.1755], ["As", 0.125, 0.125, 0.1316], ["As", 0.375, 0.375, 0.1316], ["As", 0.125, 0.625, 0.1316], ["As", 0.375, 0.875, 0.1316], ["As", 0.625, 0.125, 0.1316], ["As", 0.875, 0.375, 0.1316], ["As", 0.625, 0.625, 0.1316], ["As", 0.875, 0.875, 0.1316], ["Ga", 0.0031, 0.9934, 0.0872], ["Ga", 0.2552, 0.2481, 0.0887], ["Ga", 0.9913, 0.5058, 0.0876], ["Ga", 0.2499, 0.7501, 0.0864], ["Ga", 0.4961, 0.0016, 0.0885], ["Ga", 0.7517, 0.2536, 0.0868], ["Ga", 0.5018, 0.4927, 0.0862], ["Ga", 0.748, 0.7533, 0.0884], ["As", 0.1162, 0.3667, 0.0492], ["As", 0.3864, 0.1338, 0.0435], ["As", 0.1278, 0.8745, 0.0402], ["As", 0.361, 0.6077, 0.0424], ["As", 0.633, 0.3763, 0.0401], ["As", 0.8793, 0.1217, 0.0434], ["As", 0.6133, 0.8696, 0.0448], ["As", 0.8689, 0.6356, 0.0427], ["Ga", 0.0253, 0.2271, 0.0014], ["Ga", 0.2459, 0.0242, 0.0024], ["Ga", 0.0143, 0.731, 0.9963], ["Ga", 0.2037, 0.5, 0.0003], ["Ga", 0.5224, 0.2398, 0.9923], ["Ga", 0.7288, 0.0129, 0.007], ["Ga", 0.5087, 0.7163, 0.0047], ["Ga", 0.734, 0.5285, 0.9952], ["Ta", 0.6474, 0.0454, 0.9177], ["O", 0.9176, 0.17, 0.642], ["O", 0.0093, 0.7267, 0.5491], ["O", 0.5769, 0.0907, 0.4685], ["O", 0.9668, 0.0229, 0.4937], ["O", 0.8434, 0.5104, 0.9529], ["O", 0.8412, 0.4133, 0.6612], ["O", 0.3931, 0.8909, 0.4641], ["Ta", 0.8547, 0.6809, 0.5321], ["O", 0.1641, 0.156, 0.9781], ["O", 0.5829, 0.3548, 0.8507], ["Ti", 0.2336, 0.342, 0.5855], ["O", 0.1877, 0.0599, 0.6421], ["Ta", 0.3585, 0.0028, 0.8149], ["O", 0.6101, 0.6182, 0.9744], ["O", 0.4206, 0.1438, 0.7808], ["O", 0.9818, 0.8167, 0.9487], ["Ta", 0.0676, 0.915, 0.7381], ["Ta", 0.0746, 0.0708, 0.8409], ["Ta", 0.0691, 0.1151, 0.5251], ["O", 0.8694, 0.9237, 0.6315], ["O", 0.5575, 0.3564, 0.9506], ["O", 0.9975, 0.0879, 0.5755], ["O", 0.5232, 0.3079, 0.531], ["Ta", 0.2322, 0.2548, 0.9299], ["Ti", 0.4759, 0.8009, 0.704], ["O", 0.7433, 0.8041, 0.8053], ["O", 0.6551, 0.0907, 0.567], ["O", 0.438, 0.0859, 0.5365], ["O", 0.8433, 0.7421, 0.4806], ["O", 0.2735, 0.5605, 0.6583], ["Ti", 0.6201, 0.6157, 0.6015], ["Ti", 0.8927, 0.4683, 0.7951], ["Ta", 0.0194, 0.0152, 0.6308], ["O", 0.9423, 0.0787, 0.9276], ["O", 0.3644, 0.9824, 0.8717], ["O", 0.2216, 0.1083, 0.8187], ["O", 0.2567, 0.3043, 0.7556], ["O", 0.0512, 0.9355, 0.8746], ["O", 0.4438, 0.5241, 0.4863], ["O", 0.556, 0.7868, 0.5942], ["O", 0.2076, 0.7609, 0.5009], ["O", 0.0851, 0.8862, 0.6027], ["Ta", 0.1597, 0.8106, 0.5535], ["Ti", 0.9839, 0.475, 0.9345], ["O", 0.482, 0.5067, 0.889], ["Ta", 0.075, 0.7414, 0.8765], ["Ti", 0.1435, 0.4122, 0.7538], ["Ta", 0.7571, 0.8369, 0.7498], ["O", 0.7671, 0.9447, 0.9566], ["O", 0.0131, 0.9882, 0.69], ["O", 0.7415, 0.2465, 0.4972], ["O", 0.7891, 0.3511, 0.8061], ["Ta", 0.3981, 0.7536, 0.6109], ["O", 0.4751, 0.9738, 0.713], ["Ta", 0.4339, 0.4888, 0.6492], ["Ti", 0.7689, 0.6969, 0.8482], ["O", 0.4135, 0.0756, 0.6196], ["Ta", 0.4213, 0.2904, 0.7418], ["O", 0.6632, 0.1362, 0.807], ["O", 0.9002, 0.7834, 0.873], ["O", 0.4427, 0.5948, 0.5928], ["O", 0.6339, 0.1205, 0.9746], ["O", 0.3308, 0.8747, 0.5748], ["O", 0.2255, 0.6915, 0.5926], ["O", 0.6315, 0.9664, 0.6399], ["Ta", 0.2568, 0.7002, 0.7806], ["Ti", 0.3954, 0.3945, 0.5087], ["O", 0.6352, 0.7711, 0.7185], ["O", 0.1156, 0.4325, 0.6079], ["O", 0.3599, 0.1832, 0.6956], ["O", 0.1824, 0.9819, 0.5358], ["O", 0.3406, 0.3026, 0.4698], ["Ti", 0.9431, 0.5024, 0.6925], ["O", 0.3277, 0.3155, 0.8836], ["Ta", 0.8087, 0.2817, 0.6288], ["O", 0.2217, 0.7846, 0.9011], ["O", 0.4348, 0.7401, 0.9542], ["O", 0.144, 0.7703, 0.7408], ["Ti", 0.1448, 0.5789, 0.6286], ["O", 0.5967, 0.48, 0.6321], ["Ta", 0.597, 0.1668, 0.5183], ["O", 0.4639, 0.7453, 0.8801], ["O", 0.8783, 0.5349, 0.743], ["O", 0.1391, 0.1348, 0.4634], ["Ti", 0.3224, 0.0489, 0.5683], ["Ti", 0.9389, 0.2363, 0.8991], ["Ta", 0.895, 0.9274, 0.9153], ["O", 0.9135, 0.8231, 0.7355], ["O", 0.2701, 0.4296, 0.5432], ["O", 0.0772, 0.5849, 0.9807], ["O", 0.5542, 0.1631, 0.8899], ["O", 0.3716, 0.6135, 0.8146], ["O", 0.632, 0.5965, 0.8185], ["O", 0.1227, 0.1836, 0.8914], ["Ti", 0.8769, 0.3592, 0.5193], ["Ti", 0.7115, 0.2539, 0.8401], ["O", 0.2221, 0.1889, 0.5621], ["O", 0.4745, 0.6721, 0.6628], ["O", 0.5115, 0.9491, 0.7971], ["O", 0.3654, 0.8592, 0.6584], ["O", 0.364, 0.3634, 0.6184], ["O", 0.7745, 0.2217, 0.8924], ["Ta", 0.5001, 0.5133, 0.8266], ["O", 0.7334, 0.7017, 0.6347], ["O", 0.3869, 0.7399, 0.7425], ["O", 0.9805, 0.3061, 0.9544], ["O", 0.2776, 0.8692, 0.8005], ["O", 0.0491, 0.5994, 0.9006], ["O", 0.877, 0.3786, 0.457], ["O", 0.2, 0.4035, 0.9511], ["O", 0.2211, 0.9891, 0.7227], ["O", 0.4727, 0.4035, 0.7828], ["O", 0.9044, 0.5164, 0.5232], ["O", 0.2111, 0.5545, 0.7562], ["Ta", 0.3687, 0.8596, 0.9148], ["O", 0.7579, 0.9738, 0.8812], ["O", 0.4405, 0.4137, 0.7002], ["O", 0.6565, 0.221, 0.6397], ["O", 0.5349, 0.9366, 0.923], ["O", 0.7135, 0.6, 0.5579], ["O", 0.6492, 0.6162, 0.4564], ["O", 0.0172, 0.614, 0.6602], ["O", 0.8705, 0.5847, 0.8323], ["Ta", 0.735, 0.8516, 0.6125], ["O", 0.0122, 0.2791, 0.5214], ["Ti", 0.5772, 0.0961, 0.6172], ["O", 0.572, 0.2131, 0.7302], ["O", 0.1303, 0.7017, 0.8245], ["Ta", 0.4877, 0.3174, 0.901], ["Ta", 0.5775, 0.0712, 0.7615], ["O", 0.0611, 0.405, 0.7046], ["O", 0.8186, 0.3237, 0.5735], ["O", 0.6884, 0.6783, 0.8963], ["O", 0.3875, 0.2174, 0.949], ["O", 0.7219, 0.994, 0.7424], ["O", 0.0384, 0.4048, 0.7959], ["O", 0.7833, 0.8224, 0.5586], ["Ta", 0.3213, 0.0337, 0.6792], ["O", 0.9464, 0.1704, 0.8425], ["Ti", 0.5397, 0.6507, 0.9148], ["O", 0.9567, 0.3912, 0.8862], ["O", 0.0348, 0.9922, 0.7884], ["O", 0.3079, 0.9501, 0.9577]]}, "definitions": "The barrier for holes is the channel's valence edge less the insulator's, and that for electrons is the insulator's conduction edge less the channel's. By our own rule, the glass's valence edge passes over one filled level for every 20 anions, which in oxides usually puts it 0.2 to 0.7 eV under the highest, and with nitrogen can put it further. Its conduction edge passes over up to as many empty levels that are spread over fewer than ten atoms.", "run_times": ["r²SCAN and HSE06 on the channel's crystal in our DFT code (8 atoms): 46 s on 16 vCPUs (Intel Xeon).", "melt, quench and vibrations of the glass with PET-MAD, 6 runs (99 atoms): 1,526 to 2,087 s each on 4 vCPUs (AMD EPYC).", "r²SCAN relaxation of the glass in our DFT code, 6 runs (99 atoms): 142 to 1,364 s each on 16 vCPUs (AMD EPYC, Intel Xeon).", "levels of the glass in our DFT code, once with HSE06 and twice with dielectric-dependent PBE0, 6 runs (99 atoms): 264 to 452 s each on 16 vCPUs (AMD EPYC, Intel Xeon).", "melt and quench of the insulator on the channel with PET-MAD, 10 runs (232 atoms): 645 to 1,286 s each on 16 vCPUs (AMD EPYC, Intel Xeon).", "r²SCAN relaxation of the stack in our DFT code, 10 runs (232 atoms): 216 to 870 s each on 16 vCPUs (AMD EPYC, Intel Xeon)."]}